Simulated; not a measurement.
{"film": "amorphous In–Ga oxide (In:Ga = 1:2)", "defect": "one H in an oxygen vacancy", "method": "Plane-wave PAW DFT in VASP 6.6.1, with the potentials In_d, Ga_d_GW, Zn, O and H, at 450 eV, in a periodic amorphous cell of about 72 metal atoms, made self-consistent at the one k-point (¼, ¼, ¼). Each run begins with a rough one in PBEsol, which in a charged cell gives a BRMIX warning, as it starts from neutral atoms. Every run is a single point at a structure that r²SCAN relaxed in our DFT code, in a cell that a learned potential had quenched. A defect's structure is a minimum from a search about one site. It needn't be the lowest there, nor its charge the stable one. The cell has one defect for about 100 O, and a uniform background cancels any charge. Its O are matched to the perfect film's by the least movement, which also names any vacant site, and a distance from the defect is from the nearest of that site and its H. r²SCAN and LAK are meta-GGAs, and HSE06 is a screened hybrid. A shift is a core electron's binding energy, as XPS sees it, less its element's mean in the perfect cell. An initial-state shift has no hole, and is that of the depth of r²SCAN's 1s level, for the metals too. A shift with the hole comes from the cost in total energy of taking an electron from one atom's O 1s, In 3d, Ga 2p or Zn 2p shell and out of the cell, while the valence electrons relax, without spin, and the atoms and the other core electrons are held. That cost less the 1s level's depth is set against its mean over eight O, or two atoms of that metal, drawn at random from the perfect cell, and the difference is added to the initial-state shift. A defect's cell is aligned with the perfect one on the levels of the half of the atoms that lie furthest from the defect. The atoms described are any hydroxyl's O, the nearest metal to any H on metal and, where electrons are trapped, the nearby metal or pair of metals whose spheres gain most s electrons in r²SCAN. Beside an H, those must also match the metals that hold the electrons in our DFT code. If that leaves no O or no metal, the most changed one is added, which is that within 4 Å whose 1s level the defect moves most, up or down. In, Ga and Zn count as bonded to O within 2.65, 2.35 and 2.5 Å, and to H within 2.45, 2.2 and 2.25, and H to O within 1.3.", "film's_making": "The film is modelled by 8 cubic, periodic and stoichiometric cells of 180 atoms, with no surface and no hydrogen of their own. A learned potential cooled each from a melt, at 10 K/ps from 1,900 to 700 K, at no pressure. r²SCAN relaxed the cells to zero pressure, though a cube keeps a shear stress of about 1 GPa, and aged them: it put a vacancy (neutral, and +2) or a proton at each O, or a hydride beside each metal atom, relaxed, undid that and relaxed again, and kept any form that was over 0.04 eV lower with no O–O or metal–metal bond. A wider search can still find lower ones. A sputtered or ALD film isn't made so, and its structure may differ.", "known_errors": "An initial-state shift can have the wrong sign beside a defect: in our first 450 or so defects, r²SCAN's hole added 0.4 to 1.0 eV at a hydroxyl, and took 0.3 to 1.0 eV from a metal with trapped electrons, 0.2 ± 0.1 from a hydride's metal and 0.1 ± 0.2 from an O beside a vacancy. Beside a charged defect that was alone, with no free carriers, the shifts would be roughly 0.2 eV higher for each positive charge and lower for each negative one, which can be 100% of them, and that isn't added. The few drawn atoms leave the zero of the shifts with a hole unsure by about 0.04 eV, or 8% of a shift of 0.5 eV. In five defects' cells, a cutoff of 600 eV or four k-points moved r²SCAN's shifts by at most 0.01 eV, or 2% of their mean size. Between gases, such shifts were within about 5% of those of PySCF with all electrons, though each metal had only two or three gases. No larger cell was tried, and no second code has repeated a film.", "lab_check": "Against hydroxyls' measured O 1s shifts in eight crystalline hydroxides and oxyhydroxides, r²SCAN's were 14% (0.16 eV) off on average, mostly too small, which passes our bar of 25%. LAK's and HSE06's were 12% off. In amorphous InGaZnO₄, ZnGa₂O₄ and ZnAl₂O₄, seven separations of O 1s from a metal's line, less the same in that metal's own oxide, were 92% (0.23 eV) off in r²SCAN, which misses that bar, though the sources themselves scatter by 0.1 to 0.3 eV. The shifts of metal–metal bonds in GaSe and InSe had the right sign and were 33% too small, but are too few for a test. No shift at a vacancy or a hydride was checked.", "series": "XPS shifts: single H atoms in oxygen vacancies in amorphous In–Ga oxide (In:Ga = 1:2)", "cell": {"name": "cell 3, site 164", "atoms_with_no_defect": "In24 Ga48 O108", "side_Å": 12.97, "film's_density_g/cm³": 5.82}, "charge": "−1", "hydrogen_is": "H on metal", "metals_about_the_vacant_site_in_the_perfect_film": "InGa2", "atoms_within_4_Å_of_the_defect_or_described_below,_by_their_numbers_in_this_cell,_xyz_in_Å": "the vacant site: -1.16 -1.22 2.08; H 179: 0.00 0.00 0.00; Ga 49: -0.69 -0.94 2.66; Ga 71: -0.91 0.10 -1.43; In 12: 1.96 -0.06 -0.41; O 122: -0.57 0.89 2.49; In 1: -0.14 -2.57 0.51; O 129: 1.53 -1.43 1.08; O 115: -1.45 1.80 -0.63; O 103: 0.76 1.04 -2.03; O 104: -1.01 -1.77 -1.28; O 82: -0.84 -1.95 4.46; Ga 69: -1.69 1.79 1.23; O 92: 2.08 1.77 0.53; Ga 60: -2.67 -2.58 3.98; O 145: -3.19 -0.66 3.99; O 107: -1.97 -3.64 0.57; In 19: 0.81 2.84 -0.71; O 171: -3.46 0.81 1.22; O 162: -3.88 -3.26 2.69; O 93: 0.16 -4.44 2.00; O 151: -0.13 3.31 1.20; Ga 38: -4.29 0.23 2.80; O 108: 2.57 -1.22 -2.11; Ga 68: -1.72 -4.71 1.98; O 123: -2.07 0.22 -2.95; O 125: -1.79 -4.33 3.80; O 98: 1.91 -2.49 3.52; In 11: 0.34 -3.87 4.04", "about_this_form": ["A wider search in r²SCAN has since found a lower form at this site and charge.", "Its H is bonded as at charge +1, and metals nearby trap the two further electrons. Except in Ga-rich films with no In, such forms nearly always lie over their site's form at +1 in HSE06, even with the Fermi level at the conduction edge."], "atoms": [{"line": "O 1s of atom 98", "is": "the most changed O within 4 Å", "neighbours_(and_how_many_O_each_metal_has)": "Ga at 1.81 Å (4 O), Ga at 1.85 Å (4 O), In at 2.15 Å (6 O)", "from_the_defect_Å": 3.62, "in_the_perfect_film": "Ga at 1.88 Å (4 O), Ga at 1.96 Å (5 O), Ga at 2.03 Å (5 O), In at 2.33 Å (6 O)", "moved_from_there_Å": 0.48, "initial-state_shift_in_r²SCAN_eV": -0.48, "of_which_the_change_from_the_perfect_film_eV": -1.06, "shift_with_the_hole_eV": {"r²SCAN": -0.29, "LAK": -0.31, "HSE06": -0.32}}, {"line": "Ga 2p of atom 71", "is": "the nearest metal to an H on metal", "neighbours": "O at 1.87, 1.92, 1.96 and 2.00 Å; H at 1.70 Å; nearest metal In at 3.05 Å", "from_the_defect_Å": 1.7, "in_the_perfect_film": "O at 1.80, 1.83, 1.87 and 1.94 Å; nearest metal In at 3.25 Å", "moved_from_there_Å": 0.13, "initial-state_shift_in_r²SCAN_eV": -0.15, "of_which_the_change_from_the_perfect_film_eV": -0.09, "shift_with_the_hole_eV": {"r²SCAN": -0.28, "LAK": -0.3, "HSE06": -0.29}}, {"line": "Ga 2p of atom 49", "is": "a metal with a share of the trapped electrons", "neighbours": "O at 1.84 and 2.07 Å; nearest metal In at 2.75 Å", "from_the_defect_Å": 0.8, "in_the_perfect_film": "O at 1.85, 1.94, 1.94, 2.03 and 2.11 Å; nearest metal Ga at 2.86 Å", "moved_from_there_Å": 1.15, "s_electrons_gained_in_r²SCAN": 0.29, "initial-state_shift_in_r²SCAN_eV": 0.14, "of_which_the_change_from_the_perfect_film_eV": 0.11, "shift_with_the_hole_eV": {"r²SCAN": -0.25, "LAK": -0.27, "HSE06": -0.27}}], "other_atoms_within_4_Å": {"columns": "the atom (and its neighbours), its distance from the defect in Å, its initial-state shift in r²SCAN, and the change in that from the perfect film, in eV", "rows": ["In 12 (5 O and 1 H, was 6 O) 2.00 -0.07 -0.08", "O 122 (InGa2) 2.23 -0.24 0.31", "In 1 (5 O, was 6 O) 2.30 -0.36 0.29", "O 129 (In2Ga) 2.36 -0.58 -0.27", "O 115 (InGa3, was InGa2) 2.40 -0.03 0.20", "O 103 (In2Ga2) 2.40 0.24 -0.46", "O 104 (In2Ga) 2.41 -0.78 -0.30", "O 82 (InGa3) 2.51 0.14 0.08", "Ga 69 (5 O) 2.76 0.31 0.45", "O 92 (In2Ga) 2.78 -0.35 0.27", "Ga 60 (5 O) 2.79 -0.16 0.15", "O 145 (InGa2) 2.84 0.46 0.13", "O 107 (In2Ga) 2.97 -0.57 0.10", "In 19 (6 O) 3.04 0.16 0.25", "O 171 (Ga3) 3.18 0.62 0.27", "O 162 (In2Ga) 3.46 -0.63 0.17", "O 93 (In3Ga) 3.48 -0.32 -0.10", "O 151 (In2Ga2) 3.52 -0.34 0.08", "Ga 38 (4 O) 3.53 0.35 0.18", "O 108 (In2Ga2) 3.54 0.24 -0.16", "Ga 68 (4 O) 3.54 -0.16 0.09", "O 123 (InGa2) 3.61 0.23 -0.35", "O 125 (InGa2) 3.61 -0.39 0.10", "In 11 (6 O) 3.62 -0.33 -0.30"]}, "initial-state_shifts_in_r²SCAN_of_the_cell's_107_O": {"mean_change_from_the_perfect_film_of_the_17_within_4_Å_eV": -0.06, "greatest_eV": {"here": 0.94, "at_the_same_sites_in_the_perfect_film": 1.06}, "number_over_+0.8_eV": {"here": 2, "at_the_same_sites_in_the_perfect_film": 1}}, "rough_addition_to_the_shifts_beside_the_defect_if_it_were_alone,_with_no_background_or_free_carriers,_as_a_point_charge_in_the_film's_calculated_static_permittivity_eV": -0.2, "mean_seconds_for_one_hole_on_16_vCPUs,_with_the_last_two_starting_from_r²SCAN's_orbitals": {"the start in PBEsol": 367, "r²SCAN": 592, "LAK": 532, "HSE06": 2713}, "run_times": ["r²SCAN ground state, with core levels and field gradients, in VASP, 2 runs (180 atoms): 726 to 1,068 s each on 16 vCPUs (AMD EPYC, Intel Xeon).", "single points with a core hole in r²SCAN, then LAK, then HSE06, in VASP, 3 runs (180 atoms): 4,032 to 4,382 s each on 16 vCPUs (AMD EPYC, Intel Xeon).", "LAK ground state, with core levels and field gradients, in VASP (180 atoms): 922 s on 16 vCPUs (AMD EPYC).", "HSE06 ground state, with core levels and field gradients, in VASP (180 atoms): 2,394 s on 16 vCPUs (AMD EPYC)."]}